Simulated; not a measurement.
{"formula": "AgPd(CO3)2", "space_group": "P-1", "property": "relaxed structure and formation energy", "method": {"name": "r²SCAN", "program": "dft", "known_error": "On oxides and halides in our tests, it missed measured formation enthalpies by 0.07 eV per atom and volumes by 1% on average. Its competing phases and elements may have used any of our builds. Put on one zero, their energies agreed within 0.13 meV per atom in nine of ten, but about one magnetic run in fifty ended in another state."}, "notes": ["A learned potential took the relaxation's first steps, and DFT finished it. No distortion of lower symmetry was looked for, except any that an order of spins or orbitals brings, so the crystal may be unstable against one.", "The hull is built from a list of measured and predicted phases of these elements, in the same method. Most of those were relaxed by a learned potential and then loosely by DFT, which in a few left the potential's cell as it was.", "In our tests the cohesive energies of 22 transition metals missed by 0.4 eV per atom on average, and a compound carries its elements' errors in proportion.", "A label such as O1 counts that element's sites, in the structure's order.", "Our list of phases has no other structure of this formula, so none was compared.", "Its gap is called direct or indirect in the zone of the magnetic cell, which is twice as large as the crystal's primitive cell and folds its bands.", "r²SCAN can choose the wrong magnetic order, or give one to a crystal that really has none."], "caution": "Some of these results are doubtful; see the notes after them.", "values": {"formation_energy_eV_per_atom": -0.969, "energy_above_hull_meV_per_atom": 34, "cohesive_energy_eV_per_atom": 4.89, "band_gap_eV": 0.7, "gap_is_direct": false, "least_direct_gap_eV": 0.76, "density_g_per_cm3": 4.93, "volume_Å3_per_atom": 11.25, "magnetic_order": "antiferromagnetic", "kind_of_order_is_decided_in_this_method": false, "net_moment_μB_per_formula_unit": 0.0, "dimensions_of_bonding": 3, "is_polar": false, "nearest_neighbours_Å": {"C–O": 1.26, "Pd–O": 2.05, "Ag–O": 2.37}, "neighbours": {"Ag": "6 O (2 at 2.37, 2 at 2.44 and 2 at 2.46 Å) [AgO₆ octahedron, angles 80 to 100°]", "Pd": "6 O (4 at 2.05 and 2 at 2.29 Å)", "C": "3 O (1 at 1.26 and 2 at 1.30 Å)", "O1": "1 C at 1.30 Å, 1 Pd at 2.05 Å (C–O–Pd 123°) and 1 Ag at 2.44 Å", "O2": "1 C at 1.30 Å, 1 Pd at 2.05 Å (C–O–Pd 122°) and 1 Ag at 2.46 Å", "O3": "1 C at 1.26 Å, 1 Pd at 2.29 Å and 1 Ag at 2.37 Å"}, "shortest_distances_of_other_pairs_Å": {"Ag–Pd": 3.91}, "lowest_mixture_of_other_formulas": [{"formula": "CO2", "space_group": "Pa-3", "share_of_atoms": 0.48, "formation_energy_eV_per_atom": -1.365, "structure_is_from": "the Materials Project"}, {"formula": "Ag2CO3", "space_group": "P2_1/m", "share_of_atoms": 0.24, "formation_energy_eV_per_atom": -0.85, "structure_is_from": "the Materials Project"}, {"formula": "AgPd3O6", "space_group": "Cmmm", "share_of_atoms": 0.2, "formation_energy_eV_per_atom": -0.489, "structure_is_from": "OQMD"}, {"formula": "PdO", "space_group": "P4_2/mmc", "share_of_atoms": 0.08, "formation_energy_eV_per_atom": -0.586, "structure_is_from": "the Materials Project"}], "energy_above_that_mixture_meV_per_atom": 34}, "structure": {"cell": {"a": 4.706, "b": 4.871, "c": 6.176, "alpha": 90.59, "beta": 111.68, "gamma": 118.52}, "sites": [["Ag", "1a", 0, 0, 0], ["Pd", "1g", 0, 0.5, 0.5], ["C", "2i", 0.4827, 0.2512, 0.7128], ["O", "2i", 0.2176, 0.2694, 0.7149], ["O", "2i", 0.2491, 0.4922, 0.2918], ["O", "2i", 0.4815, 0.9921, 0.7298]], "relaxed_in": "r²SCAN", "before_relaxation": {"source": "a calculated one from the Alexandria database", "space_group": "R-3", "cell": {"a": 4.906, "c": 16.798}, "sites": [["Ag", "3a", 0, 0, 0], ["Pd", "3b", 0, 0, 0.5], ["C", "6c", 0, 0, 0.2391], ["O", "18f", 0.013, 0.2708, 0.2405]]}}, "notes_on_the_results": {"notes": ["The crystal's relaxation began in space group R-3 with 10 atoms in the primitive cell, and didn't keep that symmetry.", "Through its 6 O, Ag shares corners with 6 Pd and 6 C. Through its 6 O, Pd shares corners with 6 Ag and 6 C. Through its 3 O, C shares corners with 3 Ag and 3 Pd.", "The formation energy is relative to fcc Ag, fcc Pd (ferromagnetic in r²SCAN, unlike the real metal; the moments lower that metal by about 10 meV per Pd atom), graphite and O₂ molecules.", "The magnetic order is undecided, since the lowest states are too close to rank with confidence.", "The starting structure's symmetry leaves electrons in a partly filled degenerate level, so strains that split it were tried too, and led to this state.", "Without a U, the gap in r²SCAN of a compound with moments on an open d shell can be several times too narrow."]}, "run_times": {"relaxation_and_ground_state": ["The learned potential PET-MAD, first guess at the structure, which DFT may not use (10 atoms): 12 s on 4 vCPUs (AMD EPYC).", "r²SCAN single point, 7 runs (10 atoms): from 6 s (245 k-points, light settings) to 10 s (288 k-points, spin-polarised, light settings) on 4 vCPUs (AMD EPYC), summing to 59 s.", "r²SCAN single point, 24 runs (spin-polarised): from 6 s (20 atoms, 90 k-points, light settings) to 18 s (20 atoms, 144 k-points, light settings) on 16 vCPUs (AMD EPYC), summing to 3.9 min.", "r²SCAN relaxation, 3 runs (10 atoms, spin-polarised): from 14 s (432 k-points, 7 steps) to 41 s (360 k-points, 13 steps) on 16 vCPUs (AMD EPYC), summing to 94 s.", "r²SCAN single point with band energies, 2 runs (20 atoms, 160 k-points, spin-polarised): 20 s (bands at 52 k-points) and 28 s (bands at 287 k-points) on 16 vCPUs (AMD EPYC).", "Together these used 1.8 vCPU-hours."]}}